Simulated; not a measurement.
{"series": "The electrons' wind on dissolved Mn in conductors for wiring", "what_changes": "the conductor, and the jump where it has several", "about": "These values are gathered from the members' own records, and the series may have further members that aren't given here. A pair of members is compared in the methods that have both. The methods disagree on it if two put it in opposite orders, each by more than any stated margin, and it's otherwise too close to tell if one is within that margin. Signs are counted likewise. A percentage is null where the mean size is within the margin. Agreement between methods doesn't show that they're right.", "quantities": [{"quantity": "the wind's coefficient K, in µΩ·cm, for a current along the jump", "methods_and_checks": ["By our own script, with one relaxation time, on Hamiltonians from plane-wave PAW DFT, for a named jump into a vacancy in the bulk. K is the current's work over the whole jump, divided by the jump's length, the charge e and the current density. It's negative where the atom is pushed along the electrons' flow, towards the anode, and K over the metal's resistivity is the wind's part of this jump's effective charge Z*. The field's direct force isn't in it. An element's measured Z* combines all the jumps that carry it through the crystal, and a solute's also has the flow of vacancies around it. This method missed its lab check. Against 14 firmly measured effective charges times resistivities, nearly all in noble or simple metals, the main method had the wrong sign in 1 (sodium, whose cold cell distorted), and erred by a factor of 1.7 on average, with a wrong sign counted as tenfold. Against 14 less certain ones it had the wrong sign in 4, and the factor was 3.3. In transition metals its sign was wrong in 3 of 4. Most measurements include the direct force, and laboratories differ severalfold. We found none for Ru, Mo, Rh, Ir, W or a compound."], "members": [{"member": "Mn's jump of 2.53 Å along [0 0.5 0.5] in Cu", "note": "The functionals differ widely here. A magnetic defect's scattering depends on how near each puts its spin-split levels to the Fermi level, so the first one's value is no surer than the others'.", "r²SCAN": -40.0, "PBEsol": -78.0, "RPBE": -60.0}, {"member": "Mn's jump of 2.64 Å along [0.33 0.67 0.5] in Ru", "note": "With its copies this jump leads through the whole crystal. For a current along c, r²SCAN gives 44. For a current across c, r²SCAN gives 61. K's real sign may be the opposite, since this method often had the wrong sign against the few, uncertain measurements in transition metals.", "r²SCAN": 50.0, "PBEsol": 43.0, "RPBE": 48.0}, {"member": "Mn's jump of 2.69 Å along [0 0.5 0.5] in Rh", "note": "K's real sign may be the opposite, since this method often had the wrong sign against the few, uncertain measurements in transition metals.", "r²SCAN": 23.0, "PBEsol": 25.0, "RPBE": 25.0}, {"member": "Mn's jump of 2.70 Å along [1 1 0] in Ru", "note": "With its copies this jump leads only within layers. K's real sign may be the opposite, since this method often had the wrong sign against the few, uncertain measurements in transition metals.", "r²SCAN": 20.0, "PBEsol": 14.0, "RPBE": 17.0}, {"member": "Mn's jump of 2.72 Å along [0 0.5 0.5] in Ir", "note": "K's real sign may be the opposite, since this method often had the wrong sign against the few, uncertain measurements in transition metals.", "r²SCAN": 25.0, "PBEsol": 29.0, "RPBE": 27.0}, {"member": "Mn's jump of 2.73 Å along [0.5 0.5 0.5] in Mo", "note": "K's real sign may be the opposite, since this method often had the wrong sign against the few, uncertain measurements in transition metals. The functionals differ widely here. A magnetic defect's scattering depends on how near each puts its spin-split levels to the Fermi level, so the first one's value is no surer than the others'.", "r²SCAN": -34.0, "PBEsol": -56.0, "RPBE": -48.0}, {"member": "Mn's jump of 2.86 Å along [0.5 0.5 0.5] in Ta", "note": "K's real sign may be the opposite, since this method often had the wrong sign against the few, uncertain measurements in transition metals.", "r²SCAN": 58.0, "PBEsol": 59.0, "RPBE": 58.0}, {"member": "Mn's jump of 2.74 Å along [0.5 0.5 0.5] in W", "note": "K's real sign may be the opposite, since this method often had the wrong sign against the few, uncertain measurements in transition metals.", "r²SCAN": -98.0, "PBEsol": -116.0, "RPBE": -120.0}, {"member": "Mn's jump of 2.83 Å along [0 0.5 0.5] in Al", "note": "The functionals differ widely here. A magnetic defect's scattering depends on how near each puts its spin-split levels to the Fermi level, so the first one's value is no surer than the others'.", "r²SCAN": -237.0, "PBEsol": -375.0, "RPBE": -302.0}, {"member": "Mn's jump of 2.86 Å along [0.5 0.5 0.5] in Nb", "note": "K's real sign may be the opposite, since this method often had the wrong sign against the few, uncertain measurements in transition metals.", "r²SCAN": 44.0, "PBEsol": 43.0, "RPBE": 46.0}, {"member": "Mn's jump of 2.58 Å along [0.5 0.5 0.5] in V"}, {"member": "Mn's jump of 2.77 Å along [0 0.5 0.5] in Pd"}, {"member": "Mn's jump of 2.79 Å along [0 0.5 0.5] in Pt"}, {"member": "Mn's jump of 2.90 Å along [0 0.5 0.5] in Ag", "r²SCAN": -74.0, "PBEsol": -84.0, "RPBE": -95.0}, {"member": "Mn's jump of 2.92 Å along [0 0.5 0.5] in Au", "r²SCAN": -17.0, "PBEsol": -25.0, "RPBE": -28.0}]}]}